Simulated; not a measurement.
{"formula": "Mg2TaPt3", "space_group": "P4/mmm", "property": "relaxed structure and formation energy", "method": {"name": "r²SCAN", "program": "our DFT code", "known_error": "On alloys and other crystals with few anions or none in our tests, it missed measured formation enthalpies by 0.05 eV per atom and volumes by 1.5% on average. Its competing phases and elements may have used any of our builds. Put on one zero, their energies agreed within 0.13 meV per atom in nine of ten, but about one magnetic run in fifty ended in another state."}, "notes": ["A learned potential took the relaxation's first steps, and DFT finished it. No distortion of lower symmetry was looked for, except any that an order of spins or orbitals brings, so the crystal may be unstable against one.", "The values with spin–orbit coupling rest on a further run, with no atom moved. All the others leave it out. In our tests on six compounds, our DFT code and VASP differed by 0.01 eV per atom on average in the coupling's effect on the formation energy.", "The hull is built from a list of measured and predicted phases of these elements, in the same method. Most of those were relaxed by a learned potential and then loosely by DFT, which in a few left the potential's cell as it was.", "In our tests the cohesive energies of 22 transition metals missed by 0.4 eV per atom on average, and a compound carries its elements' errors in proportion.", "The states at the Fermi level are averaged over about 0.1 eV.", "A label such as Pt1 counts that element's sites, in the structure's order.", "The formation energy is relative to hcp Mg, bcc Ta and fcc Pt.", "Our list of phases has no other structure of this formula, so none was compared."], "values": {"formation_energy_eV_per_atom": -0.821, "energy_above_hull_meV_per_atom": 16, "cohesive_energy_eV_per_atom": 5.56, "band_gap_eV": 0.0, "states_at_fermi_level_per_eV_per_atom": 0.4, "unenhanced_sommerfeld_coefficient_mJ_per_K2_per_mol_of_atoms": 0.94, "density_g_per_cm3": 14.34, "volume_Å3_per_atom": 15.73, "magnetic_order": "none", "formation_energy_with_spin_orbit_eV_per_atom": -0.796, "band_gap_with_spin_orbit_eV": 0.0, "states_at_fermi_level_with_spin_orbit_per_eV_per_atom": 0.41, "dimensions_of_bonding": 3, "is_polar": false, "nearest_neighbours_Å": {"Mg–Pt": 2.72, "Ta–Pt": 2.8}, "neighbours": {"Mg": "8 Pt (4 at 2.72 and 4 at 2.80 Å) and 4 Mg at 2.90 Å [cuboctahedron]", "Ta": "8 Pt at 2.80 Å and 4 Ta at 2.90 Å [cuboctahedron]", "Pt1": "8 Mg at 2.72 Å and 4 Pt at 2.90 Å [cuboctahedron]", "Pt2": "4 Ta at 2.80 Å, 4 Mg at 2.80 Å and 4 Pt at 2.90 Å [cuboctahedron]"}, "shortest_distances_of_other_pairs_Å": {"Mg–Ta": 3.82}, "lowest_mixture_of_other_formulas": [{"formula": "MgTaPt2", "space_group": "P4/mmm", "share_of_atoms": 0.667, "formation_energy_eV_per_atom": -0.8, "structure_is_from": "Alexandria"}, {"formula": "MgPt", "space_group": "P4/mmm", "share_of_atoms": 0.333, "formation_energy_eV_per_atom": -0.912, "structure_is_by_analogy": true}], "energy_above_that_mixture_meV_per_atom": 16}, "structure": {"cell": {"a": 2.902, "c": 11.209}, "sites": [["Mg", "2g", 0, 0, 0.3406], ["Ta", "1a", 0, 0, 0], ["Pt", "1d", 0.5, 0.5, 0.5], ["Pt", "2h", 0.5, 0.5, 0.1702]], "relaxed_in": "r²SCAN", "before_relaxation": {"source": "a calculated one from the Alexandria database", "space_group": "P4/mmm", "cell": {"a": 2.93, "c": 11.244}, "sites": [["Mg", "2g", 0, 0, 0.34], ["Ta", "1a", 0, 0, 0], ["Pt", "1d", 0.5, 0.5, 0.5], ["Pt", "2h", 0.5, 0.5, 0.1698]]}}, "notes_on_the_results": {"notes": ["No lower state came from starting with parallel or opposed spins."]}, "run_times": {"relaxation_and_ground_state": ["The learned potential PET-MAD, first guess at the structure, which DFT may not use (6 atoms): 10 s on 4 vCPUs (Intel Xeon).", "Our DFT code, r²SCAN single point, 12 runs: from 6 s (6 atoms, 324 k-points, light settings) to 29 s (12 atoms, 200 k-points, spin-polarised, light settings) on 4 vCPUs (Intel Xeon), summing to 2.8 min.", "Our DFT code, r²SCAN relaxation (6 atoms, 392 k-points, 5 steps): 13 s on 4 vCPUs (Intel Xeon).", "Our DFT code, r²SCAN relaxation (6 atoms, 864 k-points, 4 steps): 10 s on 16 vCPUs (Intel Xeon).", "Our DFT code, r²SCAN single point with band energies (6 atoms, 484 k-points, bands at 207 k-points): 16 s on 4 vCPUs (Intel Xeon).", "Our DFT code, r²SCAN single point with density of states (6 atoms, 200 k-points, 1,600-point k-mesh for the density of states): 11 s on 4 vCPUs (Intel Xeon).", "Our DFT code, r²SCAN+SOC single point with density of states (6 atoms, 200 k-points, 1,600-point k-mesh for the density of states): 8 s on 16 vCPUs (AMD EPYC).", "Together these used 19 vCPU-minutes."]}}